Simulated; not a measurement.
{"formula": "ZrSnO3", "space_group": "R-3", "property": "relaxed structure and formation energy", "method": {"name": "r²SCAN+rVV10", "program": "dft", "known_error": "On layered crystals in our tests, it missed measured formation enthalpies by 0.08 eV per atom and volumes by 1.9% on average. Its competing phases and elements may have used one too. Put on one zero, their energies agreed within 0.13 meV per atom in nine of ten, but about one magnetic run in fifty ended in another state."}, "notes": ["A learned potential took the relaxation's first steps, and DFT finished it. No distortion of lower symmetry was looked for, except any that an order of spins or orbitals brings, so the crystal may be unstable against one.", "The values with spin–orbit coupling rest on a further run, with no atom moved. All the others leave it out.", "The hull is built from a list of measured and predicted phases of these elements, in the same method. Most of those were relaxed by a learned potential and then loosely by DFT, which in a few left the potential's cell as it was.", "In our tests the cohesive energies of 22 transition metals missed by 0.4 eV per atom on average, and a compound carries its elements' errors in proportion.", "Our list of phases has no other structure of this formula, so none was compared.", "The gap in r²SCAN+rVV10 is typically 20 to 30% too narrow, by our tests."], "structure": {"cell": {"a": 5.425, "c": 20.283}, "sites": [["Zr", "6c", 0, 0, 0.1677], ["Sn", "6c", 0, 0, 0.392], ["O", "18f", 0.0017, 0.3425, 0.5542]], "relaxed_in": "r²SCAN+rVV10", "before_relaxation": {"source": "a calculated one from the Alexandria database", "space_group": "R-3", "cell": {"a": 5.516, "c": 21.764}, "sites": [["Zr", "6c", 0, 0, 0.167], ["Sn", "6c", 0, 0, 0.3988], ["O", "18f", 0.0004, 0.3448, 0.5514]]}}, "values": {"formation_energy_eV_per_atom": -2.702, "energy_above_hull_meV_per_atom": 165, "cohesive_energy_eV_per_atom": 6.3, "band_gap_eV": 2.36, "gap_is_direct": false, "least_direct_gap_eV": 3.19, "density_g_per_cm3": 4.97, "volume_Å3_per_atom": 17.23, "magnetic_order": "none", "formation_energy_with_spin_orbit_eV_per_atom": -2.697, "band_gap_with_spin_orbit_eV": 2.34, "least_direct_gap_with_spin_orbit_eV": 3.11, "dimensions_of_bonding": 2, "is_polar": false, "nearest_neighbours_Å": {"Zr–O": 2.09, "Sn–O": 2.15}, "neighbours": {"Zr": "6 O (3 at 2.09 and 3 at 2.10 Å) [ZrO₆ octahedron, angles 83 to 96°]", "Sn": "3 O at 2.15 Å [SnO₃ trigonal pyramid]", "O": "2 Zr at 2.09 and 2.10 Å and 1 Sn at 2.15 Å"}, "shortest_distances_of_other_pairs_Å": {"Zr–Zr": 3.13, "Zr–Sn": 3.81, "Sn–Sn": 3.93}, "lowest_mixture_of_other_formulas": [{"formula": "ZrO2", "space_group": "P2_1/c", "share_of_atoms": 0.6, "formation_energy_eV_per_atom": -3.802, "structure_is_from": "the Materials Project"}, {"formula": "SnO2", "space_group": "P4_2/mnm", "share_of_atoms": 0.3, "formation_energy_eV_per_atom": -1.953, "structure_is_from": "the Materials Project"}, {"formula": "Sn", "share_of_atoms": 0.1}], "energy_above_that_mixture_meV_per_atom": 165}, "notes_on_the_results": {"notes": ["Through its 6 O, Zr shares edges with 3 Zr, and corners with 6 Sn. Through its 3 O, Sn shares corners with 6 Zr.", "The strongest bonds, judged by their lengths, form layers, and the shortest contact between those is Sn–O at 3.91 Å.", "The formation energy is relative to ω-Zr (lower in r²SCAN+rVV10 than its usual form), grey Sn and O₂ molecules.", "No moments survive from a start with parallel spins.", "The band gap is indirect, from Γ to a point near k = (0.23, 0.4, 0.2). The least direct gap lies at Γ. Here k is in the reciprocal axes of the conventional cell."]}, "run_times": {"relaxation_and_ground_state": ["The learned potential PET-MAD, first guess at the structure, which DFT may not use (10 atoms): 11 s on 4 vCPUs (Intel Xeon).", "r²SCAN+rVV10 single point, 2 runs (10 atoms): 5 s (49 k-points) and 8 s (81 k-points, spin-polarised) on 4 vCPUs.", "r²SCAN+rVV10 relaxation, 2 runs (10 atoms): 7 s (245 k-points, 2 steps) and 8 s (81 k-points, 7 steps) on 16 vCPUs (AMD EPYC).", "r²SCAN+rVV10 single point with band energies, 3 runs (10 atoms, 81 k-points): from 7 s (bands at 30 k-points) to 9 s (bands at 33 k-points) on 4 vCPUs, summing to 25 s.", "r²SCAN+rVV10+SOC single point with band energies (10 atoms, 49 k-points, bands at 10 k-points): 7 s on 16 vCPUs (AMD EPYC).", "Together these used 9.1 vCPU-minutes."]}}